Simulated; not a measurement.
{"film": "amorphous In–Ga oxide (In:Ga = 3:1)", "defect": "one added O", "series": "Added O atoms in amorphous In–Ga oxide (In:Ga = 3:1), from site to site", "method": "Plane-wave PAW DFT in our DFT code, at the one k-point (¼, ¼, ¼) and at the film's own fixed lattice. r²SCAN found the structures, with the middle of a smooth cutoff at 330 eV in the searches and then at 540 eV. HSE06, DD-PBE0 and HISS are single points at those structures, at 510 eV. DD-PBE0 has 1/ε∞ = 0.255 of exact exchange, by the film's calculated ε∞, and HISS is a double range-separated hybrid. An even number of electrons was relaxed without spin, and then tested for a lower magnetic state in r²SCAN, but in the hybrids only at a peroxide's saddles with a narrow gap. \"HSE06, relaxed\" is no single point, but has each structure converged again in HSE06. At each charge DFT relaxed starting structures about the site. Where a first round of those gave a form of the wanted sort, with an even number of electrons, a learned potential proposed more. The lowest form of that sort was taken, which needn't be the lowest in the cell. Where hops were searched, it then settled, step by step, into any lower minimum that it reaches with its charge kept, either over less than 0.2 eV or, if that minimum is no hop away, by a way no higher than its lowest hop. The film wasn't annealed about it. At −2 the added O is an oxide ion like the rest, and is taken to be the one that is left over when all O are matched to the perfect film's sites by the least movement. At 0 two O are bonded, as a peroxide. The first starts lay within about 3.5 Å of the chosen O, and were followed wherever they relaxed to. The charge −1, which has one hole within 4.2 Å of the added O, was searched from their forms. A single hole counts as trapped if two atoms have at least 0.45 of its spin in r²SCAN, by Hirshfeld's moments. r²SCAN tends to spread a hole, and to distort the film too little about it. It may find none where a hybrid would, and the hybrids' single points may bind one too weakly. That, or a missed form, would make the correlation energy U too low. So a hole was also relaxed in HSE06 directly, with the metals pushed back from one O near the defect, and the spin set there. It began from r²SCAN's lowest minimum, or from the form with no hole, and r²SCAN's starts may include its result. In \"HSE06, relaxed\", levels and comparisons between sites take the lower of the two forms, unless that hole went over 4.2 Å away. Where it's over 0.1 eV the lower, those comparisons leave out the other methods' values that involve this charge, as a film's means always do. They leave out those values in every method where HSE06's hole didn't stay at the defect, and r²SCAN's lies over 0.2 eV above one that spread or went elsewhere. A formation energy has the Fermi level at the same method's conduction edge, counts O from ½O₂ at rest, and has Kumagai and Oba's correction for a charge's images. A level (q/q′) is the Fermi level at which those charges' lowest forms tie. Unless they say otherwise, levels are counted from the same method's conduction edge in the perfect cell, with its atoms at rest, so a positive one is in the band. The valence edge is that cell's highest filled level, and a level under it means that the holes would rather be in the band. Two charges' forms may lie at different places, and what is calculated from both then includes the energy of that move. The edges are from a 2×2×2 mesh through Γ. Electrons that spread over more than a quarter of the atoms are the band's, and give no value. Atoms' charges and spins, lengths and harmonic wavenumbers are r²SCAN's, the last with all but the defect's own atoms held. A free energy adds the ideal gases, those atoms' modes and an O₂'s spin states, less the chosen O's three modes for each O of the film that those atoms include or replace, and no other change in the film's vibrations or edges. To see whether the glass itself had relaxed, each of r²SCAN's forms was undone and relaxed, which can miss a gain. A form one hop away wasn't, and may include one. It's the end of a hop that was recorded, and others may end lower. In, Ga and Zn count as bonded to O, F or N within 2.65, 2.35 and 2.5 Å, and to Cl within 0.35 more. Two anions are bonded within 2.1 Å, or 2.3 with Cl. A metal's count of O leaves out an added O₂. Its bond to O is broken or made if it passes that length by 0.15 Å on both sides. Coordinates are in Å from the middle of the defect's anions, or from the O that has most of a lone hole, as are a form's distances to the chosen site and to other forms. The film's change leaves out any atom that is added or taken out, with its bonds.", "film's_making": "The film is modelled by 8 cubic, periodic and stoichiometric cells of 180 atoms, with no surface and no hydrogen of their own. A learned potential cooled each from a melt, at 10 K/ps from 1,900 to 700 K, at no pressure. r²SCAN relaxed the cells to zero pressure, though a cube keeps a shear stress of about 1 GPa, and aged them: it put a vacancy (neutral, and +2) or a proton at each O, or a hydride beside each metal atom, relaxed, undid that and relaxed again, and kept any form that was over 0.04 eV lower with no O–O or metal–metal bond. A wider search can still find lower ones. A sputtered or ALD film isn't made so, and its structure may differ.", "known_errors": "At 30 sites of ten such defects in three compositions, r²SCAN's search was repeated with up to twice the starts and other random shakes. Of their 55 forms, 51 kept their energy within 0.05 eV. The other four differed by 0.3 to 0.5 eV (20 to 35% of r²SCAN's mean gap), two each way, so a search can miss a lower form. In cells four times as large, relaxed again in r²SCAN at the lower cutoff and with no new search, 55 formation energies moved by 0.13 eV, and 39 levels by 0.12 (root mean squares; both about 9% of that gap). Those of charged added O, of two holes and of two trapped electrons moved by up to 0.5. At the same structures, 16 r²SCAN levels differed in VASP by 0.04 eV, and 47 formation energies by 0.08 (root mean squares; 3 and 6% of that gap). From each method's conduction edge, 27 two-electron levels of added O, and of N, F or Cl in an O's place, lay on average 0.60 eV higher in r²SCAN than in the RPA with G₀W₀'s edge, and 0.42 higher in HSE06 (20 and 14% of G₀W₀'s gap). DD-PBE0's and HISS's differed from the RPA's by 2 and 4% of it (root mean squares).", "lab_check": "No energy or level of this defect in an amorphous film was compared with a measurement, so those and their trends with composition are unchecked. We found no sound measured energy of a peroxide of In, Ga or Zn. In crystals, the enthalpies of making Li₂O₂, SrO₂ and BaO₂ from their metals' oxides and O₂ were compared with measured ones, at 298 K and with r²SCAN's harmonic modes. HSE06's were too high by 0.29 eV for each added O (a root mean square; 49% of their size), which misses our bar of 0.2 eV, DD-PBE0's by 49%, HISS's by 41% and r²SCAN's by 27%. HSE06's changes between metals were off by 17% of the measured changes, within our bar of 50%. HSE06's gap of amorphous InGaZnO₄ is 21% under measured ones, and DD-PBE0's and HISS's are 8 to 9% over.", "cell": {"atoms": "In54 Ga18 O108", "side_Å": 13.28, "film's_density_g/cm³": 6.51}, "site": "cell 6, site 172, an O that was chosen at random, apart from its cell's others", "cell's_gap_eV": {"r²SCAN": 1.39, "HSE06": 2.37, "DD-PBE0": 3.1, "HISS": 3.29, "HSE06, relaxed": 2.41}, "calculated_static_permittivity_in_the_correction": 15.0, "charges": [{"charge": "0", "starting_structures": "45", "it_is": "a peroxide ion", "bonds": ["O–O at 1.456 Å"], "its_anions": [{"atom": "O", "its_metals_(and_how_many_O_each_has)": "Ga at 2.03 Å (5 O), Ga at 2.03 Å (6 O), In at 2.22 Å (6 O)", "Bader_charge_e": -0.77}, {"atom": "O", "its_metals_(and_how_many_O_each_has)": "In at 2.25 Å (6 O), In at 2.29 Å (6 O)", "Bader_charge_e": -0.67}], "from_the_chosen_site_Å": 3.32, "film's_change": {"furthest_move": "O by 0.32 Å"}, "atoms_within_3.5_Å_xyz": "O -0.61 0.22 0.34; O 0.61 -0.22 -0.34; Ga -1.64 1.46 -0.90; In -0.46 -1.54 -1.82; In 0.05 1.63 1.93; Ga -2.12 -0.88 1.14; In 1.68 1.72 -0.91; O -0.98 0.58 -2.40; O -0.22 2.67 -0.19; O -2.02 -2.00 -0.42; O 1.09 -0.04 2.74; O 2.05 1.90 1.18; O -1.68 0.46 2.58; O 3.08 -0.01 -0.47; O -3.09 0.47 0.05; In 2.71 -0.09 1.56; O 0.56 -3.19 -0.54; O -1.19 -2.28 2.12; O 1.40 -1.75 -2.68", "its_own_atoms'_wavenumbers_cm⁻¹": [937, 524, 406, 368, 328, 299], "highest_filled_Kohn–Sham_level,_where_it's_over_the_valence_edge_and_lies_at_the_defect,_from_the_conduction_edge_eV": {"HSE06, relaxed": -2.26}, "formation_energy_eV": {"r²SCAN": 0.8, "HSE06": 0.95, "DD-PBE0": 0.94, "HISS": 0.81, "HSE06, relaxed": 0.94}, "to_add_for_a_free_energy_eV": {"against": "0.2 bar of O₂"}}, {"charge": "−1", "starting_structures": "8, of which 1 trapped their charge on other atoms", "its_anions": [{"atom": "O", "its_metals_(and_how_many_O_each_has)": "In at 2.19 Å (5 O), In at 2.31 Å (6 O), In at 2.31 Å (6 O), In at 2.51 Å (6 O)", "Bader_charge_e": -1.01, "spin": 0.51}], "atoms_with_at_least_0.1_of_the_hole's_spin": [{"atom": "O", "its_metals_(and_how_many_O_each_has)": "In at 2.19 Å (5 O), In at 2.31 Å (6 O), In at 2.31 Å (6 O), In at 2.51 Å (6 O)", "Bader_charge_e": -1.01, "spin": 0.51, "is_the_defect's_own_atom": true}, {"atom": "O", "its_metals_(and_how_many_O_each_has)": "In at 2.18 Å (6 O), In at 2.21 Å (6 O), In at 2.22 Å (6 O), In at 2.25 Å (6 O)", "Bader_charge_e": -1.14, "spin": 0.27, "from_the_first_Å": 2.36, "is_the_defect's_own_atom": false}], "from_the_chosen_site_Å": 5.02, "film's_change": {"furthest_move": "In by 0.96 Å", "move_over_0.5_Å": "1 In", "bonds_broken": "4 In–O", "bonds_made": "3 In–O"}, "atoms_within_3.5_Å_xyz": "O 0.00 0.00 0.00; In -1.59 -0.31 1.47; In -1.01 1.30 -1.62; In 1.06 -2.04 0.28; O 0.75 2.16 -0.58; In 2.34 0.68 -0.57; O -2.60 0.50 -0.32; O -0.75 -2.22 1.36; O 1.93 -1.23 -1.55; O 2.51 -0.57 1.18; O -0.73 -0.18 -3.12; O -0.03 -3.17 -1.32", "formation_energy_eV": {"r²SCAN": 0.49, "HSE06": 0.76, "DD-PBE0": 0.44, "HISS": 0.24, "HSE06, relaxed": 0.69}, "of_which_the_images'_correction_in_r²SCAN_eV": 0.05, "the_hole_as_it_relaxed_in_HSE06_directly,_with_that_method's_lengths_and_spins": {"its_anions": [{"atom": "O", "its_metals_(and_how_many_O_each_has)": "In at 2.21 Å (5 O), In at 2.31 Å (6 O), In at 2.33 Å (6 O), In at 2.62 Å (6 O)", "spin": 0.69}], "atoms_with_at_least_0.1_of_the_hole's_spin": [{"atom": "O", "its_metals_(and_how_many_O_each_has)": "In at 2.21 Å (5 O), In at 2.31 Å (6 O), In at 2.33 Å (6 O), In at 2.62 Å (6 O)", "spin": 0.69, "is_the_defect's_own_atom": true}, {"atom": "O", "its_metals_(and_how_many_O_each_has)": "In at 2.17 Å (6 O), In at 2.19 Å (6 O), In at 2.22 Å (6 O), In at 2.28 Å (6 O)", "spin": 0.19, "from_the_first_Å": 2.36, "is_the_defect's_own_atom": false}], "from_the_chosen_site_Å": 5.05, "from_the_other_charges'_forms_Å": {"0": 7.5, "−2": 0.1}, "film's_change": {"furthest_move": "In by 0.97 Å", "move_over_0.5_Å": "2 In", "bonds_broken": "4 In–O", "bonds_made": "3 In–O"}, "formation_energy_eV": {"HSE06, relaxed": 0.69}}}, {"charge": "−2", "starting_structures": "48", "it_is": "an oxide ion", "its_anions": [{"atom": "O", "its_metals_(and_how_many_O_each_has)": "In at 2.13 Å (5 O), In at 2.17 Å (6 O), In at 2.26 Å (6 O), In at 2.38 Å (6 O)", "Bader_charge_e": -1.3}], "from_the_chosen_site_Å": 5.1, "film's_change": {"furthest_move": "In by 1.05 Å", "move_over_0.5_Å": "1 In and 1 O", "bonds_broken": "4 In–O", "bonds_made": "3 In–O"}, "atoms_within_3.5_Å_xyz": "O 0.00 0.00 0.00; In -1.57 -0.24 1.41; In 0.98 -1.92 0.31; In -0.94 1.39 -1.52; In 2.18 0.81 -0.48; O 0.75 2.42 -0.60; O 1.93 -1.13 -1.51; O -2.63 0.60 -0.32; O -0.79 -2.20 1.45; O 2.48 -0.46 1.26; O -0.75 -0.06 -3.09; O -0.07 -3.06 -1.30; In 0.39 -1.83 -2.90", "its_own_atoms'_wavenumbers_cm⁻¹": [482, 475, 274], "highest_filled_Kohn–Sham_level,_where_it's_over_the_valence_edge_and_lies_at_the_defect,_from_the_conduction_edge_eV": {"HSE06": -1.97, "DD-PBE0": -2.71, "HISS": -2.88}, "formation_energy_eV": {"r²SCAN": -0.56, "HSE06": -0.65, "DD-PBE0": -1.31, "HISS": -1.7, "HSE06, relaxed": -0.71}, "of_which_the_images'_correction_in_r²SCAN_eV": 0.27, "to_add_for_a_free_energy_eV": {"against": "0.2 bar of O₂", "100 °C": 0.38}}], "between_the_charges'_forms_in_r²SCAN_Å": {"0 and −1": 7.5, "0 and −2": 7.4, "−1 and −2": 0.1}, "levels_from_the_conduction_edge_eV": {"(0/−2)": {"r²SCAN": -0.68, "HSE06": -0.8, "DD-PBE0": -1.12, "HISS": -1.26, "HSE06, relaxed": -0.83}, "(0/−1)": {"r²SCAN": -0.31, "HSE06": -0.19, "DD-PBE0": -0.5, "HISS": -0.58, "HSE06, relaxed": -0.25}, "(−1/−2)": {"r²SCAN": -1.05, "HSE06": -1.41, "DD-PBE0": -1.75, "HISS": -1.94, "HSE06, relaxed": -1.4}}, "those_levels_over_the_valence_edge_eV": {"(0/−2)": {"r²SCAN": 0.71, "HSE06": 1.57, "DD-PBE0": 1.98, "HISS": 2.03, "HSE06, relaxed": 1.58}, "(0/−1)": {"r²SCAN": 1.08, "HSE06": 2.18, "DD-PBE0": 2.6, "HISS": 2.71, "HSE06, relaxed": 2.15}, "(−1/−2)": {"r²SCAN": 0.34, "HSE06": 0.96, "DD-PBE0": 1.36, "HISS": 1.35, "HSE06, relaxed": 1.0}}, "correlation_energy_U,_the_second_electron's_level_less_the_first's_eV": {"r²SCAN": -0.74, "HSE06": -1.22, "DD-PBE0": -1.24, "HISS": -1.36, "HSE06, relaxed": -1.15}, "stablest_of_these_charges_at_the_conduction_edge,_before_any_hop": {"r²SCAN": "−2", "HSE06": "−2", "DD-PBE0": "−2", "HISS": "−2", "HSE06, relaxed": "−2"}, "those_methods_agree_on_it": true, "note_on_the_runs": "A run of rough relaxations has up to four, with the time of all and the steps of the longest.", "run_times": ["rough r²SCAN relaxations of a search, in our DFT code, 37 runs (180 to 181 atoms): 115 to 2,645 s each on 4 vCPUs (AMD EPYC, Intel Xeon).", "relaxations with a learned potential, and not DFT, 2 runs (181 atoms): 8 to 9 s each on one shared H100.", "r²SCAN relaxation and single point, in our DFT code, 4 runs (180 to 181 atoms): 260 to 720 s each on 8 vCPUs (AMD EPYC, Intel Xeon).", "single points in HSE06, DD-PBE0, HISS, with the search for lower states, in our DFT code, 3 runs (181 atoms): 44 to 133 s each on one H100.", "HSE06 relaxation and single point, in our DFT code, 4 runs (181 atoms): 29 to 65 s each on one H100.", "r²SCAN force constants by finite differences, in our DFT code, 3 runs (180 to 181 atoms): 361 to 931 s each on 8 vCPUs (AMD EPYC, Intel Xeon).", "the molecule O₂ in each method, in our DFT code (2 atoms): 43 s on one H200.", "rough r²SCAN relaxations of a search, in our DFT code (180 atoms): 71 s on 8 vCPUs (AMD EPYC).", "single points in HSE06, DD-PBE0, HISS, with the search for lower states, in our DFT code (180 atoms): 37 s on one H200.", "HSE06 relaxation and single point, in our DFT code (180 atoms): 20 s on one H200.", "single points in r²SCAN, HSE06, DD-PBE0, HISS, with the search for lower states, in our DFT code (180 atoms): 144 s on one H200.", "single points in HSE06, with the search for lower states, in our DFT code (180 atoms): 40 s on one H200."]}